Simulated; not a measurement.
{"formula": "Co4AuAl5", "space_group": "P4/mmm", "property": "electric field gradients and quadrupole couplings", "method": {"name": "r²SCAN", "program": "dft", "known_error": "These runs use the DFT code's usual PAW data, as the ground state did."}, "notes": ["The gradients are for atoms at rest. Vzz is the tensor's principal value of largest size. A coupling is the size of eQVzz/h, for the isotope's tabulated quadrupole moment Q (Stone, IAEA, INDC(NDS)-0833, 2021). A site's number counts its element's sites in the structure's order.", "Spin–orbit coupling is left out, which can move the gradients at and beside Au. In our tests it moved some heavy elements' by next to nothing, and Bi's in Bi₂Se₃ by over half.", "The gradients are those of the magnetic state, whose order, uneven filling of the orbitals or slight distortion can give a site a gradient or an asymmetry that the structure's symmetry forbids. Where it makes a site's atoms differ, the largest is given. An NQR line leaves out the hyperfine field of that order, which would split it.", "The remaining notes are on the crystal's structure and ground state.", "r²SCAN puts the magnetic metals Cr, Fe and Co too low in energy beside many of their compounds, so one that has been made can seem unstable, most of all where that element is among its competing phases.", "r²SCAN can give a metal moments that are too large, or that the real one lacks, and can choose the wrong order."], "caution": "Some of these results are doubtful; see the notes after them.", "structure": {"cell": {"a": 2.851, "c": 15.186}, "sites": [["Co", "2g", 0, 0, 0.2186], ["Co", "2g", 0, 0, 0.407], ["Au", "1a", 0, 0, 0], ["Al", "1d", 0.5, 0.5, 0.5], ["Al", "2h", 0.5, 0.5, 0.1281], ["Al", "2h", 0.5, 0.5, 0.3142]], "relaxed_in": "r²SCAN", "starting_structure": "a calculated one from the Alexandria database"}, "values": {"sites": {"Co1": {"Vzz_1e21_V_per_m2": 0.6, "asymmetry": 0.98, "isotope": "59Co", "quadrupole_coupling_size_MHz": 6.13, "highest_NQR_line_MHz": 1.18}, "Co2": {"Vzz_1e21_V_per_m2": -0.41, "asymmetry": 0.63, "isotope": "59Co", "quadrupole_coupling_size_MHz": 4.2, "highest_NQR_line_MHz": 0.863}, "Au": {"Vzz_1e21_V_per_m2": 5.0, "asymmetry": 0.65, "Vzz_axis": "along c", "isotope": "197Au", "quadrupole_coupling_size_MHz": 66.1, "highest_NQR_line_MHz": 35.3}, "Al1": {"Vzz_1e21_V_per_m2": 0.14, "asymmetry": 0.16, "isotope": "27Al", "quadrupole_coupling_size_MHz": 0.505, "highest_NQR_line_MHz": 0.151}, "Al2": {"Vzz_1e21_V_per_m2": 1.05, "asymmetry": 0.11, "isotope": "27Al", "quadrupole_coupling_size_MHz": 3.71, "highest_NQR_line_MHz": 1.11}, "Al3": {"Vzz_1e21_V_per_m2": -0.14, "asymmetry": 0.53, "isotope": "27Al", "quadrupole_coupling_size_MHz": 0.492, "highest_NQR_line_MHz": 0.141}}}, "ground_state": {"method": "r²SCAN", "program": "dft", "energy_above_hull_meV_per_atom": 36, "magnetic_order": "antiferromagnetic"}, "notes_on_the_results": {"notes": ["At Au, a coarser mesh of k-points changes the gradient by 11%.", "By Löwdin's projections in the DFT code, Au's d orbitals hold 9.61 electrons, and dxy + dx²−y² − (dxz + dyz)/2 − dz² is +0.02, with z along the axis of Vzz. These counts move charge from anions to cations, so they compare only between sites with like neighbours, and to about 0.03 electron. A positive imbalance makes Vzz more positive, but uneven p orbitals, which aren't counted, often outweigh it.", "The gradient at Au is less sure than the known error says. Those of linear gold(I) were 11 to 38% too small, and those of square-planar gold(III) up to 1.9 mm/s off, most of all where the measured one is near zero.", "At Co1, Co2, Al1, Al2 and Al3, a coarser mesh of k-points may change the gradient by up to a quarter, or by 0.04 × 10²¹ V/m² where it is small.", "Where the asymmetry is near 1, Vzz's sign and axis say little.", "The remaining notes are on the crystal's structure and ground state.", "In its magnetic order, a distortion strains the crystal by up to 1.0%, which is averaged out in the structure that is given."]}, "run_times": {"this_property": ["r²SCAN single point with electric field gradients (20 atoms, 880 k-points, spin-polarised): 1.8 min on 16 vCPUs (Intel Xeon).", "r²SCAN single point with electric field gradients on a coarser k-mesh as a check (20 atoms, 360 k-points, spin-polarised): 80 s on 16 vCPUs (Intel Xeon).", "r²SCAN single point (20 atoms, 360 k-points, spin-polarised): 1.8 min on 16 vCPUs (AMD EPYC).", "Together these used 79 vCPU-minutes."]}}